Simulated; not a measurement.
{"material": "amorphous Ga₀.₅Si₀.₅O₁.₀₇N₀.₄₆ on 4H-SiC", "family": "amorphous insulators on GaN and silicon carbide", "design": {"channel": "4H-SiC", "host": "Si", "guest": "Ga", "share": 0.5, "nitrogen": 0.3}, "what": "one periodic stack of amorphous Ga₀.₅Si₀.₅O₁.₀₇N₀.₄₆ and 4H-SiC(0001), with two interfaces", "formula": "Ga24C120H24N26O57Si144", "method": "Quenched from the melt with the learned potential PET-MAD, and partly relaxed in r²SCAN with the channel's inner planes held. The barriers use this stack's line-up, HSE06 edges for the channel, and dielectric-dependent PBE0 edges for the vibrating glass. The channel is two mirrored halves, whose backs are capped with hydrogen and face each other across a gap.", "check_against_measurements": {"summary": "Barriers for holes were compared with 18 photoemission values from three groups, mostly of simple oxides on GaN. A change of insulator within one group's values was 0.63 eV off, against 1.03 eV for predicting no change, but among the metal oxides alone it was hardly better than predicting no change. Barriers for electrons failed the same check (1.6 eV off, no better than no change), and oxynitrides, the interface's own dipole and the other properties are unchecked.", "properties": {"barrier for holes": {"bar": "missed, with an error in a change of 0.63 eV, where 0.5 was allowed and predicting no change gives 1.03", "least_change_taken_as_resolved": "0.65 eV"}}, "failed": {"barrier for electrons": "an error in a change of 1.63 eV, against a bar of 0.50 and 1.60 for predicting no change"}}, "known_limit": "Against 12 measured cases on GaN and SiC, ten of this method's conduction edges were within about 0.8 eV, as often high as low. MgO's was about 3 eV too low, and that of an oxide of Al and Ti 1.5 eV too high. So a change in the barrier for electrons between insulators was no better than predicting none.", "caveats": ["By our own rule, a cell is partly crystallised if its cations' strongest Bragg peak is over half a perfect crystal's. Glassy ones have 0.15 to 0.4 of it, and some lie between.", "The hybrid's gaps of these glasses can miss those of real films by about 2 eV either way. Silica's is 9.9 eV against a measured 8.9 (Afanas'ev and Stesmans, 2000), and MgO's barriers on GaN are 2.3 eV for holes and 0.1 for electrons, against a measured 1.2 and 2.8 (Supardan and colleagues, 2019)."], "against_photoemission": "This very pair wasn't compared. In the check's SiO₂ on 4H-SiC, the insulator's conduction edge over the channel's valence edge is 0.13 eV above one group's measured value, and the barrier for holes is 0.88 eV above one group's measured value. Nitrogen moves the valence edge, and this design may miss by another amount.", "quench_ps": 14.1, "partly_crystallised": false, "strongest_bragg_peak_of_the_cations": 0.166, "barriers_ev": {"electrons": 0.413, "holes": 1.739}, "r2scan_gap_at_one_k_point_ev": 2.2, "largest_force_left_ev_angstrom": 0.045, "structure_from_learned_potential": {"lattice_angstrom": [[9.228, 5.328, 0.0], [-9.228, 5.328, 0.0], [0.0, 0.0, 47.475]], "sites_fractional": [["Si", 0.0056, 0.5032, 0.5775], ["Si", 0.165, 0.8346, 0.5769], ["Si", 0.997, 0.0007, 0.5797], ["Si", 0.1677, 0.3366, 0.5775], ["Si", 0.3364, 0.6715, 0.5741], ["Si", 0.3323, 0.1659, 0.5775], ["Si", 0.5022, 0.502, 0.5777], ["Si", 0.668, 0.8385, 0.5792], ["Si", 0.4959, 0.0038, 0.5763], ["Si", 0.6654, 0.3392, 0.5763], ["Si", 0.8353, 0.67, 0.5784], ["Si", 0.8316, 0.1772, 0.5773], ["C", 0.1681, 0.6708, 0.5631], ["C", 0.3308, 0.0016, 0.5633], ["C", 0.1655, 0.1661, 0.5655], ["C", 0.3364, 0.5023, 0.5635], ["C", 0.5046, 0.8405, 0.5642], ["C", 0.4966, 0.3345, 0.5641], ["C", 0.6676, 0.6707, 0.5651], ["C", 0.8332, 0.005, 0.5657], ["C", 0.6634, 0.1707, 0.5635], ["C", 0.8361, 0.5041, 0.5647], ["C", 0.9988, 0.8366, 0.5647], ["C", 0.0012, 0.3362, 0.5634], ["Si", 0.1663, 0.6671, 0.5238], ["Si", 0.3327, 0.0004, 0.5239], ["Si", 0.166, 0.1659, 0.5249], ["Si", 0.3339, 0.4998, 0.524], ["Si", 0.5017, 0.8351, 0.5241], ["Si", 0.4988, 0.3334, 0.5242], ["Si", 0.6669, 0.6677, 0.5248], ["Si", 0.8335, 0.0007, 0.5251], ["Si", 0.6662, 0.1673, 0.524], ["Si", 0.8342, 0.501, 0.5246], ["Si", 0.9995, 0.8341, 0.5247], ["Si", 0.0002, 0.3338, 0.5242], ["C", 0.1667, 0.5, 0.5111], ["C", 0.3333, 0.8333, 0.5111], ["C", 0.1667, 1.0, 0.5111], ["C", 0.3333, 0.3333, 0.5111], ["C", 0.5, 0.6667, 0.5111], ["C", 0.5, 0.1667, 0.5111], ["C", 0.6667, 0.5, 0.5111], ["C", 0.8333, 0.8333, 0.5111], ["C", 0.6667, 1.0, 0.5111], ["C", 0.8333, 0.3333, 0.5111], ["C", 0.0, 0.6667, 0.5111], ["C", 0.0, 0.1667, 0.5111], ["Si", 0.1667, 0.5, 0.4712], ["Si", 0.3333, 0.8333, 0.4712], ["Si", 0.1667, 1.0, 0.4712], ["Si", 0.3333, 0.3333, 0.4712], ["Si", 0.5, 0.6667, 0.4712], ["Si", 0.5, 0.1667, 0.4712], ["Si", 0.6667, 0.5, 0.4712], ["Si", 0.8333, 0.8333, 0.4712], ["Si", 0.6667, 1.0, 0.4712], ["Si", 0.8333, 0.3333, 0.4712], ["Si", 0.0, 0.6667, 0.4712], ["Si", 0.0, 0.1667, 0.4712], ["C", 0.1667, 0.6667, 0.4579], ["C", 0.3333, 0.0, 0.4579], ["C", 0.1667, 0.1667, 0.4579], ["C", 0.3333, 0.5, 0.4579], ["C", 0.5, 0.8333, 0.4579], ["C", 0.5, 0.3333, 0.4579], ["C", 0.6667, 0.6667, 0.4579], ["C", 0.8333, 0.0, 0.4579], ["C", 0.6667, 0.1667, 0.4579], ["C", 0.8333, 0.5, 0.4579], ["C", 0.0, 0.8333, 0.4579], ["C", 0.0, 0.3333, 0.4579], ["Si", 0.1667, 0.6667, 0.4181], ["Si", 0.3333, 0.0, 0.4181], ["Si", 0.1667, 0.1667, 0.4181], ["Si", 0.3333, 0.5, 0.4181], ["Si", 0.5, 0.8333, 0.4181], ["Si", 0.5, 0.3333, 0.4181], ["Si", 0.6667, 0.6667, 0.4181], ["Si", 0.8333, 0.0, 0.4181], ["Si", 0.6667, 0.1667, 0.4181], ["Si", 0.8333, 0.5, 0.4181], ["Si", 0.0, 0.8333, 0.4181], ["Si", 0.0, 0.3333, 0.4181], ["C", 1.0, 0.5, 0.405], ["C", 0.1667, 0.8333, 0.405], ["C", 0.0, 0.0, 0.405], ["C", 0.1667, 0.3333, 0.405], ["C", 0.3333, 0.6667, 0.405], ["C", 0.3333, 0.1667, 0.405], ["C", 0.5, 0.5, 0.405], ["C", 0.6667, 0.8333, 0.405], ["C", 0.5, 1.0, 0.405], ["C", 0.6667, 0.3333, 0.405], ["C", 0.8333, 0.6667, 0.405], ["C", 0.8333, 0.1667, 0.405], ["Si", 1.0, 0.5, 0.3651], ["Si", 0.1667, 0.8333, 0.3651], ["Si", 0.0, 0.0, 0.3651], ["Si", 0.1667, 0.3333, 0.3651], ["Si", 0.3333, 0.6667, 0.3651], ["Si", 0.3333, 0.1667, 0.3651], ["Si", 0.5, 0.5, 0.3651], ["Si", 0.6667, 0.8333, 0.3651], ["Si", 0.5, 1.0, 0.3651], ["Si", 0.6667, 0.3333, 0.3651], ["Si", 0.8333, 0.6667, 0.3651], ["Si", 0.8333, 0.1667, 0.3651], ["C", 0.1667, 0.6667, 0.3518], ["C", 0.3333, 0.0, 0.3518], ["C", 0.1667, 0.1667, 0.3518], ["C", 0.3333, 0.5, 0.3518], ["C", 0.5, 0.8333, 0.3518], ["C", 0.5, 0.3333, 0.3518], ["C", 0.6667, 0.6667, 0.3518], ["C", 0.8333, 0.0, 0.3518], ["C", 0.6667, 0.1667, 0.3518], ["C", 0.8333, 0.5, 0.3518], ["C", 0.0, 0.8333, 0.3518], ["C", 0.0, 0.3333, 0.3518], ["H", 0.1667, 0.6667, 0.3293], ["H", 0.3333, 0.0, 0.3293], ["H", 0.1667, 0.1667, 0.3293], ["H", 0.3333, 0.5, 0.3293], ["H", 0.5, 0.8333, 0.3293], ["H", 0.5, 0.3333, 0.3293], ["H", 0.6667, 0.6667, 0.3293], ["H", 0.8333, 0.0, 0.3293], ["H", 0.6667, 0.1667, 0.3293], ["H", 0.8333, 0.5, 0.3293], ["H", 0.0, 0.8333, 0.3293], ["H", 0.0, 0.3333, 0.3293], ["Si", 0.0016, 0.5116, 0.998], ["Si", 0.1719, 0.8383, 0.0005], ["Si", 0.0045, 0.0076, 0.0003], ["Si", 0.1672, 0.3392, 0.9988], ["Si", 0.3368, 0.6713, 0.0026], ["Si", 0.334, 0.171, 0.0022], ["Si", 0.4995, 0.4995, 0.0011], ["Si", 0.6678, 0.8381, 0.0005], ["Si", 0.5016, 0.0054, 0.0026], ["Si", 0.6635, 0.3368, 0.0007], ["Si", 0.8316, 0.6748, 0.9973], ["Si", 0.8323, 0.1754, 0.9986], ["C", 0.1681, 0.671, 0.0138], ["C", 0.3332, 0.0039, 0.0145], ["C", 0.1679, 0.1737, 0.0136], ["C", 0.3343, 0.5026, 0.0131], ["C", 0.5036, 0.8384, 0.0147], ["C", 0.5003, 0.3364, 0.0153], ["C", 0.6671, 0.6699, 0.0125], ["C", 0.835, 0.0069, 0.0122], ["C", 0.6673, 0.1726, 0.0136], ["C", 0.8318, 0.5072, 0.0116], ["C", 0.0008, 0.8357, 0.0117], ["C", 0.0011, 0.3414, 0.0117], ["Si", 0.1663, 0.6669, 0.0532], ["Si", 0.3329, 0.0004, 0.0538], ["Si", 0.1666, 0.1682, 0.0532], ["Si", 0.333, 0.4998, 0.0532], ["Si", 0.501, 0.8342, 0.0539], ["Si", 0.5003, 0.3338, 0.054], ["Si", 0.6674, 0.6669, 0.0529], ["Si", 0.8336, 0.0017, 0.0526], ["Si", 0.6671, 0.168, 0.0533], ["Si", 0.8331, 0.5019, 0.0524], ["Si", 0.9997, 0.8328, 0.0525], ["Si", 0.0003, 0.3349, 0.0522], ["C", 0.1667, 0.5, 0.0662], ["C", 0.3333, 0.8333, 0.0662], ["C", 0.1667, 1.0, 0.0662], ["C", 0.3333, 0.3333, 0.0662], ["C", 0.5, 0.6667, 0.0662], ["C", 0.5, 0.1667, 0.0662], ["C", 0.6667, 0.5, 0.0662], ["C", 0.8333, 0.8333, 0.0662], ["C", 0.6667, 1.0, 0.0662], ["C", 0.8333, 0.3333, 0.0662], ["C", 0.0, 0.6667, 0.0662], ["C", 0.0, 0.1667, 0.0662], ["Si", 0.1667, 0.5, 0.1061], ["Si", 0.3333, 0.8333, 0.1061], ["Si", 0.1667, 1.0, 0.1061], ["Si", 0.3333, 0.3333, 0.1061], ["Si", 0.5, 0.6667, 0.1061], ["Si", 0.5, 0.1667, 0.1061], ["Si", 0.6667, 0.5, 0.1061], ["Si", 0.8333, 0.8333, 0.1061], ["Si", 0.6667, 1.0, 0.1061], ["Si", 0.8333, 0.3333, 0.1061], ["Si", 0.0, 0.6667, 0.1061], ["Si", 0.0, 0.1667, 0.1061], ["C", 0.1667, 0.6667, 0.1194], ["C", 0.3333, 0.0, 0.1194], ["C", 0.1667, 0.1667, 0.1194], ["C", 0.3333, 0.5, 0.1194], ["C", 0.5, 0.8333, 0.1194], ["C", 0.5, 0.3333, 0.1194], ["C", 0.6667, 0.6667, 0.1194], ["C", 0.8333, 0.0, 0.1194], ["C", 0.6667, 0.1667, 0.1194], ["C", 0.8333, 0.5, 0.1194], ["C", 0.0, 0.8333, 0.1194], ["C", 0.0, 0.3333, 0.1194], ["Si", 0.1667, 0.6667, 0.1591], ["Si", 0.3333, 0.0, 0.1591], ["Si", 0.1667, 0.1667, 0.1591], ["Si", 0.3333, 0.5, 0.1591], ["Si", 0.5, 0.8333, 0.1591], ["Si", 0.5, 0.3333, 0.1591], ["Si", 0.6667, 0.6667, 0.1591], ["Si", 0.8333, 0.0, 0.1591], ["Si", 0.6667, 0.1667, 0.1591], ["Si", 0.8333, 0.5, 0.1591], ["Si", 0.0, 0.8333, 0.1591], ["Si", 0.0, 0.3333, 0.1591], ["C", 1.0, 0.5, 0.1723], ["C", 0.1667, 0.8333, 0.1723], ["C", 0.0, 0.0, 0.1723], ["C", 0.1667, 0.3333, 0.1723], ["C", 0.3333, 0.6667, 0.1723], ["C", 0.3333, 0.1667, 0.1723], ["C", 0.5, 0.5, 0.1723], ["C", 0.6667, 0.8333, 0.1723], ["C", 0.5, 1.0, 0.1723], ["C", 0.6667, 0.3333, 0.1723], ["C", 0.8333, 0.6667, 0.1723], ["C", 0.8333, 0.1667, 0.1723], ["Si", 1.0, 0.5, 0.2121], ["Si", 0.1667, 0.8333, 0.2121], ["Si", 0.0, 0.0, 0.2121], ["Si", 0.1667, 0.3333, 0.2121], ["Si", 0.3333, 0.6667, 0.2121], ["Si", 0.3333, 0.1667, 0.2121], ["Si", 0.5, 0.5, 0.2121], ["Si", 0.6667, 0.8333, 0.2121], ["Si", 0.5, 1.0, 0.2121], ["Si", 0.6667, 0.3333, 0.2121], ["Si", 0.8333, 0.6667, 0.2121], ["Si", 0.8333, 0.1667, 0.2121], ["C", 0.1667, 0.6667, 0.2254], ["C", 0.3333, 0.0, 0.2254], ["C", 0.1667, 0.1667, 0.2254], ["C", 0.3333, 0.5, 0.2254], ["C", 0.5, 0.8333, 0.2254], ["C", 0.5, 0.3333, 0.2254], ["C", 0.6667, 0.6667, 0.2254], ["C", 0.8333, 0.0, 0.2254], ["C", 0.6667, 0.1667, 0.2254], ["C", 0.8333, 0.5, 0.2254], ["C", 0.0, 0.8333, 0.2254], ["C", 0.0, 0.3333, 0.2254], ["H", 0.1667, 0.6667, 0.248], ["H", 0.3333, 0.0, 0.248], ["H", 0.1667, 0.1667, 0.248], ["H", 0.3333, 0.5, 0.248], ["H", 0.5, 0.8333, 0.248], ["H", 0.5, 0.3333, 0.248], ["H", 0.6667, 0.6667, 0.248], ["H", 0.8333, 0.0, 0.248], ["H", 0.6667, 0.1667, 0.248], ["H", 0.8333, 0.5, 0.248], ["H", 0.0, 0.8333, 0.248], ["H", 0.0, 0.3333, 0.248], ["O", 0.7933, 0.4367, 0.785], ["Si", 0.3168, 0.3186, 0.684], ["Ga", 0.7471, 0.0467, 0.7645], ["O", 0.3441, 0.6742, 0.6081], ["Ga", 0.8065, 0.7864, 0.6375], ["Ga", 0.4286, 0.6739, 0.9232], ["O", 0.3286, 0.4462, 0.7039], ["N", 0.4598, 0.3434, 0.7607], ["O", 0.7706, 0.2782, 0.877], ["Ga", 0.0141, 0.06, 0.932], ["Si", 0.7828, 0.4309, 0.8829], ["O", 0.8288, 0.2328, 0.7596], ["O", 0.6673, 0.8257, 0.9661], ["O", 0.4774, 0.0102, 0.6113], ["O", 0.3211, 0.2622, 0.8701], ["N", 0.1867, 0.3801, 0.8421], ["O", 0.6024, 0.9338, 0.7368], ["O", 0.5207, 0.506, 0.6128], ["O", 0.4963, 0.4742, 0.9668], ["Si", 0.8176, 0.9228, 0.883], ["Ga", 0.9567, 0.6374, 0.9369], ["O", 0.8262, 0.4587, 0.9176], ["Si", 0.3518, 0.3529, 0.7862], ["Ga", 0.1825, 0.5104, 0.6286], ["O", 0.2009, 0.8383, 0.9658], ["N", 0.0141, 0.8567, 0.7723], ["N", 0.8181, 0.1871, 0.6132], ["Si", 0.7322, 0.7765, 0.9399], ["Si", 0.1546, 0.3784, 0.8069], ["N", 0.8427, 0.9214, 0.9193], ["Si", 0.461, 0.9614, 0.7476], ["N", 0.7848, 0.7703, 0.7294], ["O", 0.0238, 0.4055, 0.7977], ["N", 0.8276, 0.7744, 0.8725], ["Ga", 0.8866, 0.3493, 0.9423], ["N", 0.4989, 0.1212, 0.7303], ["Si", 0.1647, 0.3538, 0.9295], ["O", 0.0021, 0.3089, 0.9205], ["O", 0.4858, 0.9877, 0.9684], ["O", 0.3015, 0.0415, 0.9013], ["Ga", 0.83, 0.0389, 0.6292], ["O", 0.7214, 0.4829, 0.6576], ["Si", 0.8297, 0.8012, 0.7666], ["Si", 0.3878, 0.0566, 0.6339], ["Ga", 0.0464, 0.0491, 0.7802], ["O", 0.8414, 0.6755, 0.6128], ["O", 0.3517, 0.1864, 0.9679], ["Ga", 0.3819, 0.4208, 0.8453], ["O", 0.4652, 0.3826, 0.8131], ["O", 0.4365, 0.3659, 0.6593], ["N", 0.8416, 0.9604, 0.7787], ["O", 0.8204, 0.1869, 0.9649], ["O", 0.1669, 0.5703, 0.704], ["O", 0.6583, 0.9161, 0.8749], ["N", 0.3764, 0.8172, 0.9221], ["Si", 0.3153, 0.5853, 0.6919], ["Si", 0.5815, 0.4912, 0.6443], ["O", 0.9777, 0.291, 0.7043], ["Ga", 0.5764, 0.6825, 0.8122], ["O", 0.4569, 0.7246, 0.7044], ["O", 0.3247, 0.4958, 0.7926], ["O", 0.6503, 0.341, 0.6104], ["O", 0.3755, 0.2323, 0.7049], ["Ga", 0.6409, 0.463, 0.781], ["Ga", 0.111, 0.2312, 0.8684], ["O", 0.6391, 0.3336, 0.9659], ["N", 0.9868, 0.0026, 0.6177], ["O", 0.1752, 0.3451, 0.9642], ["Ga", 0.4954, 0.1419, 0.6922], ["Si", 0.1549, 0.8893, 0.749], ["N", 0.9216, 0.0883, 0.8674], ["O", 0.3274, 0.1501, 0.6141], ["O", 0.8817, 0.4881, 0.6989], ["Ga", 0.2734, 0.8587, 0.8966], ["O", 0.089, 0.8552, 0.8515], ["Ga", 0.6924, 0.2253, 0.6313], ["N", 0.9107, 0.7747, 0.6722], ["Ga", 0.7709, 0.1282, 0.8597], ["Ga", 0.2433, 0.8541, 0.8375], ["O", 0.0228, 0.0093, 0.967], ["Ga", 0.6226, 0.7836, 0.7208], ["Si", 0.5296, 0.9881, 0.8116], ["O", 0.5612, 0.0225, 0.7782], ["O", 0.2673, 0.9717, 0.6585], ["Si", 0.9347, 0.858, 0.706], ["N", 0.2885, 0.8526, 0.7534], ["O", 0.0695, 0.843, 0.7182], ["O", 0.6413, 0.445, 0.8771], ["O", 0.9702, 0.0273, 0.7085], ["N", 0.6709, 0.8438, 0.6175], ["N", 0.1784, 0.344, 0.6129], ["N", 0.1717, 0.2076, 0.914], ["Ga", 0.0975, 0.8138, 0.6463], ["O", 0.8458, 0.0754, 0.6672], ["O", 0.4645, 0.3103, 0.9206], ["Si", 0.8813, 0.5861, 0.6722], ["O", 0.3494, 0.693, 0.9682], ["O", 0.0311, 0.6281, 0.6568], ["O", 0.2847, 0.4964, 0.915], ["O", 0.0275, 0.5084, 0.6111], ["N", 0.6887, 0.6594, 0.7854], ["O", 0.1755, 0.8486, 0.6109], ["Si", 0.9067, 0.3908, 0.7729], ["Si", 0.3935, 0.1982, 0.7389], ["N", 0.5382, 0.1504, 0.6561], ["N", 0.9947, 0.5261, 0.9624], ["Si", 0.3236, 0.1999, 0.9016], ["O", 0.6195, 0.6516, 0.6567], ["N", 0.1694, 0.2362, 0.7905], ["O", 0.5204, 0.828, 0.818], ["N", 0.3208, 0.5993, 0.6572], ["N", 0.5174, 0.6206, 0.8513], ["O", 0.8266, 0.6973, 0.9593], ["O", 0.6679, 0.1073, 0.8281], ["O", 0.9997, 0.4873, 0.7462], ["Si", 0.967, 0.7418, 0.873], ["Ga", 0.4891, 0.7026, 0.6355], ["O", 0.9162, 0.5724, 0.867], ["Si", 0.9863, 0.1589, 0.6874], ["Si", 0.4908, 0.3279, 0.9538], ["Ga", 0.15, 0.1813, 0.6314], ["O", 0.3795, 0.9883, 0.8159], ["O", 0.0503, 0.7644, 0.9059], ["Si", 0.3515, 0.8411, 0.9552], ["Si", 0.0042, 0.454, 0.713], ["Ga", 0.6411, 0.6155, 0.8814], ["N", 0.1497, 0.2154, 0.6707], ["Ga", 0.4771, 0.7757, 0.8583], ["N", 0.3104, 0.7819, 0.8643], ["N", 0.5962, 0.6632, 0.9182], ["O", 0.2334, 0.0757, 0.7499]]}, "structure_after_r2scan": {"lattice_angstrom": [[9.228, 5.328, 0.0], [-9.228, 5.328, 0.0], [0.0, 0.0, 47.475]], "sites_fractional": [["Si", 0.0052, 0.4992, 0.5776], ["Si", 0.1629, 0.831, 0.5776], ["Si", 0.9953, 0.9963, 0.5795], ["Si", 0.1653, 0.3315, 0.5775], ["Si", 0.3351, 0.6683, 0.575], ["Si", 0.3332, 0.161, 0.5776], ["Si", 0.4993, 0.4999, 0.5762], ["Si", 0.6682, 0.8343, 0.5793], ["Si", 0.495, 0.9979, 0.576], ["Si", 0.6625, 0.3385, 0.5763], ["Si", 0.8329, 0.6637, 0.5768], ["Si", 0.8313, 0.1759, 0.5782], ["C", 0.167, 0.6681, 0.5636], ["C", 0.3297, 0.9971, 0.5633], ["C", 0.1658, 0.1621, 0.5657], ["C", 0.3332, 0.4991, 0.5633], ["C", 0.5037, 0.8358, 0.5641], ["C", 0.4951, 0.3315, 0.5639], ["C", 0.6667, 0.6675, 0.5642], ["C", 0.8323, 0.0035, 0.5659], ["C", 0.6621, 0.1696, 0.5645], ["C", 0.8345, 0.4986, 0.5643], ["C", 0.9971, 0.8326, 0.5645], ["C", 1.0, 0.3329, 0.5633], ["Si", 0.1663, 0.6668, 0.5242], ["Si", 0.3322, 0.9994, 0.524], ["Si", 0.1662, 0.1652, 0.5249], ["Si", 0.3332, 0.4995, 0.524], ["Si", 0.5015, 0.834, 0.5242], ["Si", 0.4986, 0.3325, 0.524], ["Si", 0.6667, 0.6676, 0.5244], ["Si", 0.8332, 0.0006, 0.5252], ["Si", 0.6662, 0.1676, 0.5244], ["Si", 0.834, 0.4995, 0.5244], ["Si", 0.9994, 0.8336, 0.5246], ["Si", 0.9999, 0.3331, 0.5242], ["C", 0.1667, 0.5, 0.5111], ["C", 0.3333, 0.8333, 0.5111], ["C", 0.1667, 1.0, 0.5111], ["C", 0.3333, 0.3333, 0.5111], ["C", 0.5, 0.6667, 0.5111], ["C", 0.5, 0.1667, 0.5111], ["C", 0.6667, 0.5, 0.5111], ["C", 0.8333, 0.8333, 0.5111], ["C", 0.6667, 1.0, 0.5111], ["C", 0.8333, 0.3333, 0.5111], ["C", 0.0, 0.6667, 0.5111], ["C", 0.0, 0.1667, 0.5111], ["Si", 0.1667, 0.5, 0.4712], ["Si", 0.3333, 0.8333, 0.4712], ["Si", 0.1667, 1.0, 0.4712], ["Si", 0.3333, 0.3333, 0.4712], ["Si", 0.5, 0.6667, 0.4712], ["Si", 0.5, 0.1667, 0.4712], ["Si", 0.6667, 0.5, 0.4712], ["Si", 0.8333, 0.8333, 0.4712], ["Si", 0.6667, 1.0, 0.4712], ["Si", 0.8333, 0.3333, 0.4712], ["Si", 0.0, 0.6667, 0.4712], ["Si", 0.0, 0.1667, 0.4712], ["C", 0.1667, 0.6667, 0.4579], ["C", 0.3333, 0.0, 0.4579], ["C", 0.1667, 0.1667, 0.4579], ["C", 0.3333, 0.5, 0.4579], ["C", 0.5, 0.8333, 0.4579], ["C", 0.5, 0.3333, 0.4579], ["C", 0.6667, 0.6667, 0.4579], ["C", 0.8333, 0.0, 0.4579], ["C", 0.6667, 0.1667, 0.4579], ["C", 0.8333, 0.5, 0.4579], ["C", 0.0, 0.8333, 0.4579], ["C", 0.0, 0.3333, 0.4579], ["Si", 0.1667, 0.6667, 0.4181], ["Si", 0.3333, 0.0, 0.4181], ["Si", 0.1667, 0.1667, 0.4181], ["Si", 0.3333, 0.5, 0.4181], ["Si", 0.5, 0.8333, 0.4181], ["Si", 0.5, 0.3333, 0.4181], ["Si", 0.6667, 0.6667, 0.4181], ["Si", 0.8333, 0.0, 0.4181], ["Si", 0.6667, 0.1667, 0.4181], ["Si", 0.8333, 0.5, 0.4181], ["Si", 0.0, 0.8333, 0.4181], ["Si", 0.0, 0.3333, 0.4181], ["C", 1.0, 0.5, 0.405], ["C", 0.1667, 0.8333, 0.405], ["C", 0.0, 0.0, 0.405], ["C", 0.1667, 0.3333, 0.405], ["C", 0.3333, 0.6667, 0.405], ["C", 0.3333, 0.1667, 0.405], ["C", 0.5, 0.5, 0.405], ["C", 0.6667, 0.8333, 0.405], ["C", 0.5, 1.0, 0.405], ["C", 0.6667, 0.3333, 0.405], ["C", 0.8333, 0.6667, 0.405], ["C", 0.8333, 0.1667, 0.405], ["Si", 1.0, 0.5, 0.3651], ["Si", 0.1667, 0.8333, 0.3651], ["Si", 0.0, 0.0, 0.3651], ["Si", 0.1667, 0.3333, 0.3651], ["Si", 0.3333, 0.6667, 0.3651], ["Si", 0.3333, 0.1667, 0.3651], ["Si", 0.5, 0.5, 0.3651], ["Si", 0.6667, 0.8333, 0.3651], ["Si", 0.5, 1.0, 0.3651], ["Si", 0.6667, 0.3333, 0.3651], ["Si", 0.8333, 0.6667, 0.3651], ["Si", 0.8333, 0.1667, 0.3651], ["C", 0.1667, 0.6667, 0.3518], ["C", 0.3333, 0.0, 0.3518], ["C", 0.1667, 0.1667, 0.3518], ["C", 0.3333, 0.5, 0.3518], ["C", 0.5, 0.8333, 0.3518], ["C", 0.5, 0.3333, 0.3518], ["C", 0.6667, 0.6667, 0.3518], ["C", 0.8333, 0.0, 0.3518], ["C", 0.6667, 0.1667, 0.3518], ["C", 0.8333, 0.5, 0.3518], ["C", 0.0, 0.8333, 0.3518], ["C", 0.0, 0.3333, 0.3518], ["H", 0.1667, 0.6667, 0.3293], ["H", 0.3333, 0.0, 0.3293], ["H", 0.1667, 0.1667, 0.3293], ["H", 0.3333, 0.5, 0.3293], ["H", 0.5, 0.8333, 0.3293], ["H", 0.5, 0.3333, 0.3293], ["H", 0.6667, 0.6667, 0.3293], ["H", 0.8333, 0.0, 0.3293], ["H", 0.6667, 0.1667, 0.3293], ["H", 0.8333, 0.5, 0.3293], ["H", 0.0, 0.8333, 0.3293], ["H", 0.0, 0.3333, 0.3293], ["Si", 0.0011, 0.5031, 0.9979], ["Si", 0.1722, 0.8329, 0.9997], ["Si", 0.0026, 0.0043, 0.9994], ["Si", 0.1683, 0.3333, 0.9988], ["Si", 0.3362, 0.6658, 0.0025], ["Si", 0.3328, 0.1648, 0.0023], ["Si", 0.4987, 0.4935, 0.0008], ["Si", 0.6672, 0.8313, 0.9999], ["Si", 0.5007, 0.9996, 0.002], ["Si", 0.6631, 0.3314, 0.0007], ["Si", 0.8319, 0.6689, 0.9971], ["Si", 0.8301, 0.1665, 0.9992], ["C", 0.167, 0.6655, 0.0135], ["C", 0.3327, 0.9986, 0.0143], ["C", 0.1672, 0.1682, 0.0135], ["C", 0.3342, 0.498, 0.013], ["C", 0.5036, 0.8335, 0.0144], ["C", 0.4998, 0.3314, 0.0152], ["C", 0.6666, 0.6642, 0.0122], ["C", 0.8329, 1.0, 0.0124], ["C", 0.6662, 0.1674, 0.0136], ["C", 0.8324, 0.5021, 0.0113], ["C", 0.0013, 0.8326, 0.0108], ["C", 0.0008, 0.3344, 0.0116], ["Si", 0.1661, 0.6661, 0.053], ["Si", 0.3328, 0.9994, 0.0536], ["Si", 0.1664, 0.1672, 0.0531], ["Si", 0.3332, 0.4991, 0.0531], ["Si", 0.5013, 0.8336, 0.0536], ["Si", 0.5001, 0.3331, 0.0539], ["Si", 0.6671, 0.6659, 0.0527], ["Si", 0.8331, 0.0003, 0.0525], ["Si", 0.6665, 0.1668, 0.0532], ["Si", 0.8331, 0.501, 0.0522], ["Si", 1.0, 0.8325, 0.0521], ["Si", 0.0004, 0.3337, 0.0521], ["C", 0.1667, 0.5, 0.0662], ["C", 0.3333, 0.8333, 0.0662], ["C", 0.1667, 1.0, 0.0662], ["C", 0.3333, 0.3333, 0.0662], ["C", 0.5, 0.6667, 0.0662], ["C", 0.5, 0.1667, 0.0662], ["C", 0.6667, 0.5, 0.0662], ["C", 0.8333, 0.8333, 0.0662], ["C", 0.6667, 1.0, 0.0662], ["C", 0.8333, 0.3333, 0.0662], ["C", 0.0, 0.6667, 0.0662], ["C", 0.0, 0.1667, 0.0662], ["Si", 0.1667, 0.5, 0.1061], ["Si", 0.3333, 0.8333, 0.1061], ["Si", 0.1667, 1.0, 0.1061], ["Si", 0.3333, 0.3333, 0.1061], ["Si", 0.5, 0.6667, 0.1061], ["Si", 0.5, 0.1667, 0.1061], ["Si", 0.6667, 0.5, 0.1061], ["Si", 0.8333, 0.8333, 0.1061], ["Si", 0.6667, 1.0, 0.1061], ["Si", 0.8333, 0.3333, 0.1061], ["Si", 0.0, 0.6667, 0.1061], ["Si", 0.0, 0.1667, 0.1061], ["C", 0.1667, 0.6667, 0.1194], ["C", 0.3333, 0.0, 0.1194], ["C", 0.1667, 0.1667, 0.1194], ["C", 0.3333, 0.5, 0.1194], ["C", 0.5, 0.8333, 0.1194], ["C", 0.5, 0.3333, 0.1194], ["C", 0.6667, 0.6667, 0.1194], ["C", 0.8333, 0.0, 0.1194], ["C", 0.6667, 0.1667, 0.1194], ["C", 0.8333, 0.5, 0.1194], ["C", 0.0, 0.8333, 0.1194], ["C", 0.0, 0.3333, 0.1194], ["Si", 0.1667, 0.6667, 0.1591], ["Si", 0.3333, 0.0, 0.1591], ["Si", 0.1667, 0.1667, 0.1591], ["Si", 0.3333, 0.5, 0.1591], ["Si", 0.5, 0.8333, 0.1591], ["Si", 0.5, 0.3333, 0.1591], ["Si", 0.6667, 0.6667, 0.1591], ["Si", 0.8333, 0.0, 0.1591], ["Si", 0.6667, 0.1667, 0.1591], ["Si", 0.8333, 0.5, 0.1591], ["Si", 0.0, 0.8333, 0.1591], ["Si", 0.0, 0.3333, 0.1591], ["C", 1.0, 0.5, 0.1723], ["C", 0.1667, 0.8333, 0.1723], ["C", 0.0, 0.0, 0.1723], ["C", 0.1667, 0.3333, 0.1723], ["C", 0.3333, 0.6667, 0.1723], ["C", 0.3333, 0.1667, 0.1723], ["C", 0.5, 0.5, 0.1723], ["C", 0.6667, 0.8333, 0.1723], ["C", 0.5, 1.0, 0.1723], ["C", 0.6667, 0.3333, 0.1723], ["C", 0.8333, 0.6667, 0.1723], ["C", 0.8333, 0.1667, 0.1723], ["Si", 1.0, 0.5, 0.2121], ["Si", 0.1667, 0.8333, 0.2121], ["Si", 0.0, 0.0, 0.2121], ["Si", 0.1667, 0.3333, 0.2121], ["Si", 0.3333, 0.6667, 0.2121], ["Si", 0.3333, 0.1667, 0.2121], ["Si", 0.5, 0.5, 0.2121], ["Si", 0.6667, 0.8333, 0.2121], ["Si", 0.5, 1.0, 0.2121], ["Si", 0.6667, 0.3333, 0.2121], ["Si", 0.8333, 0.6667, 0.2121], ["Si", 0.8333, 0.1667, 0.2121], ["C", 0.1667, 0.6667, 0.2254], ["C", 0.3333, 0.0, 0.2254], ["C", 0.1667, 0.1667, 0.2254], ["C", 0.3333, 0.5, 0.2254], ["C", 0.5, 0.8333, 0.2254], ["C", 0.5, 0.3333, 0.2254], ["C", 0.6667, 0.6667, 0.2254], ["C", 0.8333, 0.0, 0.2254], ["C", 0.6667, 0.1667, 0.2254], ["C", 0.8333, 0.5, 0.2254], ["C", 0.0, 0.8333, 0.2254], ["C", 0.0, 0.3333, 0.2254], ["H", 0.1667, 0.6667, 0.248], ["H", 0.3333, 0.0, 0.248], ["H", 0.1667, 0.1667, 0.248], ["H", 0.3333, 0.5, 0.248], ["H", 0.5, 0.8333, 0.248], ["H", 0.5, 0.3333, 0.248], ["H", 0.6667, 0.6667, 0.248], ["H", 0.8333, 0.0, 0.248], ["H", 0.6667, 0.1667, 0.248], ["H", 0.8333, 0.5, 0.248], ["H", 0.0, 0.8333, 0.248], ["H", 0.0, 0.3333, 0.248], ["O", 0.8163, 0.4092, 0.7838], ["Si", 0.3574, 0.3091, 0.6811], ["Ga", 0.7579, 0.0154, 0.7661], ["O", 0.3448, 0.6665, 0.609], ["Ga", 0.8317, 0.7838, 0.6358], ["Ga", 0.429, 0.6561, 0.924], ["O", 0.3747, 0.4355, 0.7024], ["N", 0.4807, 0.3087, 0.7604], ["O", 0.7649, 0.2451, 0.8764], ["Ga", 0.9893, 0.0674, 0.9314], ["Si", 0.7796, 0.3987, 0.8825], ["O", 0.8512, 0.2015, 0.7596], ["O", 0.6674, 0.8135, 0.9653], ["O", 0.4739, 0.9922, 0.6103], ["O", 0.3239, 0.219, 0.87], ["N", 0.2021, 0.3443, 0.8414], ["O", 0.6146, 0.8969, 0.7382], ["O", 0.5166, 0.5043, 0.6113], ["O", 0.494, 0.4634, 0.9664], ["Si", 0.8201, 0.8941, 0.8822], ["Ga", 0.9562, 0.6164, 0.9363], ["O", 0.829, 0.4317, 0.9169], ["Si", 0.3735, 0.3157, 0.7863], ["Ga", 0.1869, 0.5054, 0.6292], ["O", 0.2015, 0.8276, 0.965], ["N", 0.0311, 0.8299, 0.7713], ["N", 0.8167, 0.1846, 0.6142], ["Si", 0.7314, 0.7595, 0.9395], ["Si", 0.1758, 0.3476, 0.8065], ["N", 0.8405, 0.9007, 0.9183], ["Si", 0.4763, 0.9315, 0.7468], ["N", 0.8086, 0.7479, 0.7284], ["O", 0.0484, 0.378, 0.7966], ["N", 0.8298, 0.7444, 0.8727], ["Ga", 0.8844, 0.3284, 0.9431], ["N", 0.5115, 0.0849, 0.7277], ["Si", 0.1703, 0.3377, 0.9298], ["O", 0.9949, 0.2651, 0.9237], ["O", 0.4848, 0.9797, 0.9679], ["O", 0.2942, 0.0101, 0.9037], ["Ga", 0.8237, 0.0311, 0.6299], ["O", 0.7746, 0.4619, 0.6541], ["Si", 0.8449, 0.7717, 0.7662], ["Si", 0.4209, 0.0665, 0.6335], ["Ga", 0.0615, 0.0193, 0.78], ["O", 0.828, 0.6496, 0.6111], ["O", 0.3498, 0.1764, 0.968], ["Ga", 0.3962, 0.3792, 0.8461], ["O", 0.4811, 0.3429, 0.8136], ["O", 0.479, 0.3555, 0.6565], ["N", 0.857, 0.9304, 0.7787], ["O", 0.8127, 0.1673, 0.9653], ["O", 0.2073, 0.552, 0.7056], ["O", 0.6597, 0.8816, 0.8728], ["N", 0.385, 0.805, 0.9218], ["Si", 0.3498, 0.5671, 0.6903], ["Si", 0.6191, 0.4721, 0.6367], ["O", 0.0148, 0.2733, 0.7047], ["Ga", 0.5661, 0.6332, 0.8096], ["O", 0.4978, 0.7149, 0.6984], ["O", 0.3534, 0.4662, 0.7929], ["O", 0.6458, 0.3533, 0.6119], ["O", 0.403, 0.2138, 0.7032], ["Ga", 0.6628, 0.4335, 0.7798], ["Ga", 0.1162, 0.202, 0.8688], ["O", 0.6384, 0.3247, 0.9658], ["N", 0.9838, 0.9937, 0.6174], ["O", 0.1831, 0.3392, 0.9642], ["Ga", 0.5007, 0.1052, 0.6894], ["Si", 0.1738, 0.8622, 0.7485], ["N", 0.9241, 0.0616, 0.8671], ["O", 0.3391, 0.1446, 0.6141], ["O", 0.9248, 0.4714, 0.6969], ["Ga", 0.2765, 0.833, 0.8957], ["O", 0.0877, 0.8169, 0.8503], ["Ga", 0.7415, 0.2766, 0.6353], ["N", 0.944, 0.7576, 0.6708], ["Ga", 0.7672, 0.0934, 0.8597], ["Ga", 0.243, 0.8169, 0.8366], ["O", 0.0121, 0.0134, 0.9659], ["Ga", 0.6473, 0.761, 0.7198], ["Si", 0.5285, 0.9488, 0.8105], ["O", 0.573, 0.9986, 0.7778], ["O", 0.3072, 0.9722, 0.6591], ["Si", 0.9592, 0.8344, 0.7053], ["N", 0.3042, 0.8212, 0.7525], ["O", 0.0902, 0.8136, 0.7175], ["O", 0.639, 0.4158, 0.8774], ["O", 0.9997, 0.0046, 0.7065], ["N", 0.6771, 0.8327, 0.6173], ["N", 0.171, 0.3324, 0.613], ["N", 0.1726, 0.1919, 0.913], ["Ga", 0.1337, 0.814, 0.6489], ["O", 0.8771, 0.0662, 0.6671], ["O", 0.4612, 0.2889, 0.9209], ["Si", 0.9269, 0.574, 0.671], ["O", 0.3492, 0.6841, 0.9681], ["O", 0.0853, 0.6277, 0.6574], ["O", 0.2712, 0.4862, 0.9146], ["O", 0.0222, 0.4962, 0.6113], ["N", 0.6977, 0.6262, 0.7837], ["O", 0.161, 0.839, 0.6115], ["Si", 0.9292, 0.3612, 0.7722], ["Si", 0.4132, 0.1687, 0.7369], ["N", 0.5716, 0.1513, 0.6546], ["N", 0.995, 0.5076, 0.9619], ["Si", 0.3196, 0.1696, 0.9029], ["O", 0.657, 0.6271, 0.653], ["N", 0.1894, 0.2081, 0.7891], ["O", 0.5168, 0.7871, 0.8157], ["N", 0.3373, 0.5644, 0.6557], ["N", 0.5205, 0.5844, 0.85], ["O", 0.8261, 0.6832, 0.959], ["O", 0.6629, 0.0666, 0.8281], ["O", 0.0224, 0.4602, 0.7458], ["Si", 0.9662, 0.7077, 0.8724], ["Ga", 0.503, 0.6666, 0.6336], ["O", 0.9113, 0.5375, 0.8658], ["Si", 0.0198, 0.1422, 0.687], ["Si", 0.489, 0.3161, 0.954], ["Ga", 0.1548, 0.1723, 0.6307], ["O", 0.3754, 0.9443, 0.8136], ["O", 0.0512, 0.7304, 0.9045], ["Si", 0.3533, 0.8321, 0.9544], ["Si", 0.0419, 0.4357, 0.713], ["Ga", 0.6415, 0.5889, 0.8817], ["N", 0.1835, 0.204, 0.6697], ["Ga", 0.4785, 0.7385, 0.8566], ["N", 0.3156, 0.7527, 0.8638], ["N", 0.5946, 0.6417, 0.918], ["O", 0.2518, 0.0482, 0.7477]]}, "definitions": "The barrier for holes is the channel's valence edge less the insulator's, and that for electrons is the insulator's conduction edge less the channel's. By our own rule, the glass's valence edge passes over one filled level for every 20 anions, which in oxides usually puts it 0.2 to 0.7 eV under the highest, and with nitrogen can put it further. Its conduction edge passes over up to as many empty levels that are spread over fewer than ten atoms.", "run_times": ["r²SCAN and HSE06 on the channel's crystal (8 atoms): 8 s on 16 vCPUs (Intel Xeon).", "melt, quench and vibrations of the glass with PET-MAD, 6 runs (126 atoms): 2,041 to 3,072 s each on 4 vCPUs (AMD EPYC).", "r²SCAN relaxation of the glass in the DFT code, 6 runs (126 atoms): 145 to 223 s each on 16 vCPUs (AMD EPYC).", "levels of the glass in the DFT code, once with HSE06 and twice with dielectric-dependent PBE0, 6 runs (126 atoms): 369 to 1,123 s each on 16 vCPUs (AMD EPYC, Intel Xeon).", "melt and quench of the insulator on the channel with PET-MAD, 10 runs (299 atoms): 1,164 to 3,188 s each on 16 vCPUs (AMD EPYC).", "r²SCAN relaxation of the stack in the DFT code, 10 runs (395 atoms): 195 to 670 s each on 16 vCPUs (AMD EPYC, Intel Xeon)."]}